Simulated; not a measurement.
{"material": "amorphous SiO₂/largely crystalline HfO₂ with an oxide layer of 75% V and 25% Y", "family": "dipole layers between amorphous silica and largely crystalline hafnia", "design": {"dopant": "V", "codopant": "Y", "share": 25}, "added_cations_1e14_per_cm2": {"V": 5.44, "Y": 1.81}, "method": "Learned potentials made this structure. NEP89 quenched the two films, and PET-MAD relaxed them, and then, with every mass set to 25 u, melted the middle of the stack at 5000 K, held it at 3200 K for 4.5 ps, cooled it to 1400 K in 9 ps and then to 100 K, and relaxed it. r²SCAN at 500 eV (PAW, Γ point, dipole correction) then relaxed it for up to 12 steps, towards 0.12 eV/Å. Atoms tagged 0 stayed where the potentials put them, and those tagged 2 moved as one body. The undoped stacks' and crystalline oxides' values were calculated beforehand in the DFT code, with the same PAW files. A threshold shift is the vacuum step of a blank, which is the same stack with a layer of HfO₂, less this stack's.", "check_against_measurements": "This method missed its check: for six elements, differences between mean shifts were 0.32 V off, where 0.25 was allowed and predicting no change gives 0.44. That supports a large change's direction, and not its size. The other quantities are unchecked. No measured shift was compared for V. Measured with Y alone, in other stacks: −0.14 V for 0.1 nm of its oxide, and −0.22 V for 0.7 nm (Zheng et al., IEEE Transactions on Electron Devices, 2022).", "limits": "There is no silicon channel, gate metal or fixed charge, and the layer was put at the interface by hand. The potentials have no explicit long-range electrostatics. PET-MAD's energies favour large dipoles more than r²SCAN's do, so it probably exaggerates differences between layers. The slab's free faces can set its gap. The melt's height is fixed by an assumed volume for each oxide, which the added thickness mostly repeats.", "note": "This is one small glass. Its step scatters from glass to glass by 0.6 to 1.2 V, depending on the layer, so only the mean of many is a prediction. A state's shares are as the DFT code divides it among the atoms, and another division would give other shares.", "zero_of_the_shifts": "The blank only adds HfO₂ to HfO₂, which should shift nothing, yet its vacuum step lies 0.26 ± 0.05 V from that of the stack with no layer, for an unknown cause. So the zero of these shifts is unsure by about that much, and those from the blank were mostly more negative than the measured ones.", "threshold_shift_of_all_cells_V": {"mean": -0.318, "standard_error": 0.074, "cells": 126, "mean_from_the_stack_with_no_layer": -0.05}, "r2SCAN": {"vacuum_step_hafnia_less_silica_eV": -0.327, "slab_gap_eV": 1.223, "highest_filled_state_shares": {"O": 0.95, "Si": 0.0, "Hf": 0.04, "V": 0.0, "Y": 0.0}, "lowest_empty_state_shares": {"O": 0.24, "Si": 0.0, "Hf": 0.01, "V": 0.75, "Y": 0.0}, "threshold_shift_V": -0.127, "largest_force_left_eV_per_angstrom": 0.095, "dopants": {"V": {"effective_coordination_number": 3.77, "oxygen_bond_angstrom": 1.708, "share_of_its_oxygens_on_Si": 0.1, "share_of_its_oxygens_on_Hf": 0.45}, "Y": {"effective_coordination_number": 4.89, "oxygen_bond_angstrom": 2.235, "share_of_its_oxygens_on_Si": 0.18, "share_of_its_oxygens_on_Hf": 0.45}}, "Si_O_Si_bridges": 44, "oxygens_on_one_Si": 8, "O_O_bonds": 0}, "structure_from_the_learned_potentials": {"cell_angstrom": [10.5, 10.5, 30.0], "elements": "O O Si Si Si O O O Si O O Si O O Si O Si O Si Si O O O O O Si O Si O O O O Si O Si Si O O Si O O O O Si O O O O O O Si O O Si O O O O O O Si O Si O Si Si O O O Si Si O O O O O O O Hf O O Hf O Hf O Hf Hf O Hf O Hf Hf O O Hf O O O Hf O O O O O O Hf O O Hf O O Hf O O Hf O Hf O Hf O Hf Hf Hf O Hf O Hf O O O Hf O O O O O O O O O Hf O O Hf V O O V Y O O O O O O O V O O V O O O O O V Y V O O", "tags": "11100011100110011011101000011110000000100010011110101111001111101011100022111121112122111221121122212221122111211111211112212211121212112211111211111111111111111111111111", "positions_angstrom": [[5.184, 9.946, 10.921], [9.634, 0.754, 10.47], [0.953, 6.934, 10.959], [5.177, 0.056, 6.865], [10.236, 8.836, 7.251], [8.065, 0.122, 8.564], [2.806, 5.281, 14.259], [2.388, 10.24, 10.182], [6.052, 3.892, 12.031], [1.141, 4.42, 7.645], [4.697, 5.555, 5.684], [1.776, 4.958, 13.112], [7.621, 3.829, 11.771], [2.021, 5.082, 5.28], [1.091, 3.98, 6.078], [0.208, 5.283, 13.542], [4.672, 9.52, 12.382], [6.965, 6.523, 6.828], [9.087, 10.026, 9.653], [4.855, 4.956, 9.528], [1.18, 6.472, 9.415], [5.476, 10.496, 8.428], [8.103, 6.753, 9.243], [4.266, 1.364, 6.466], [8.49, 2.088, 6.835], [3.159, 6.142, 5.81], [2.283, 10.496, 5.494], [5.453, 0.677, 9.892], [1.92, 6.007, 11.844], [1.672, 2.304, 10.296], [5.284, 6.374, 10.329], [9.384, 10.019, 6.455], [2.674, 8.983, 6.008], [4.204, 9.258, 6.586], [2.622, 1.268, 6.478], [8.585, 3.684, 6.492], [8.774, 4.814, 7.672], [2.877, 6.382, 7.397], [2.602, 1.215, 9.565], [6.706, 0.15, 6.259], [2.934, 7.616, 5.126], [1.292, 8.655, 6.84], [1.307, 0.703, 12.352], [8.154, 0.487, 6.986], [1.854, 2.555, 5.9], [8.409, 8.924, 10.66], [3.25, 4.813, 9.355], [8.952, 2.677, 14.487], [5.273, 3.854, 10.622], [9.471, 7.399, 7.058], [5.216, 1.607, 14.219], [7.084, 4.106, 5.901], [7.479, 6.772, 11.862], [1.122, 2.28, 11.831], [6.742, 1.484, 10.399], [5.304, 8.016, 12.584], [10.009, 3.853, 5.645], [5.543, 4.683, 8.048], [3.09, 9.252, 12.522], [9.831, 6.615, 11.306], [8.465, 7.327, 10.682], [5.566, 5.329, 12.764], [1.872, 9.832, 11.646], [2.164, 1.002, 8.038], [5.808, 6.685, 11.858], [2.068, 5.464, 8.461], [10.127, 2.816, 11.93], [4.138, 1.638, 9.802], [5.62, 2.798, 13.134], [8.352, 6.4, 7.69], [6.032, 5.204, 6.574], [10.206, 9.215, 8.832], [9.375, 3.28, 23.229], [1.869, 10.14, 22.61], [2.066, 1.608, 21.094], [9.37, 7.579, 14.102], [4.224, 2.358, 15.187], [9.878, 4.545, 16.44], [3.312, 8.541, 23.059], [2.074, 5.152, 17.416], [7.644, 4.438, 21.245], [8.746, 5.26, 19.772], [9.954, 8.624, 24.874], [5.825, 3.582, 21.763], [1.9, 1.545, 24.535], [3.081, 1.504, 22.872], [6.234, 2.954, 17.852], [4.98, 5.593, 21.963], [8.394, 1.974, 11.461], [4.129, 3.322, 23.025], [8.686, 1.361, 23.024], [0.56, 0.044, 20.941], [10.216, 5.155, 21.247], [6.81, 4.696, 23.77], [5.95, 10.436, 21.992], [5.165, 1.134, 18.203], [9.766, 6.974, 22.988], [7.212, 7.687, 24.8], [5.937, 6.56, 23.849], [3.233, 7.813, 21.202], [9.88, 10.115, 22.734], [1.505, 3.496, 22.736], [1.981, 8.592, 24.689], [6.807, 1.994, 22.472], [10.439, 6.249, 18.861], [0.626, 6.867, 24.449], [1.723, 6.756, 22.75], [0.386, 0.848, 19.132], [5.631, 7.292, 20.784], [7.366, 6.888, 19.651], [1.892, 4.971, 24.758], [0.886, 3.365, 20.646], [8.354, 2.458, 16.966], [4.655, 4.176, 17.339], [6.71, 10.302, 18.986], [4.646, 1.385, 21.197], [8.72, 5.184, 22.99], [8.469, 10.252, 18.022], [9.19, 1.667, 18.699], [2.782, 10.207, 19.19], [1.376, 6.982, 20.652], [3.023, 5.117, 23.05], [0.512, 3.329, 24.43], [5.428, 9.265, 20.245], [8.382, 8.483, 23.395], [9.896, 1.364, 24.717], [3.614, 1.542, 19.494], [4.852, 6.342, 19.149], [7.286, 1.87, 19.284], [7.379, 10.277, 23.393], [3.53, 4.823, 18.895], [9.916, 5.154, 24.77], [6.1, 8.601, 17.719], [5.396, 8.332, 22.612], [7.379, 6.956, 22.303], [2.376, 5.02, 20.734], [3.942, 6.707, 24.11], [4.308, 10.464, 23.297], [6.558, 1.241, 15.157], [7.606, 10.296, 20.778], [6.575, 6.383, 17.782], [9.886, 3.553, 19.208], [4.983, 3.486, 19.767], [0.688, 10.214, 24.323], [8.193, 1.055, 14.573], [1.986, 3.399, 12.662], [3.438, 9.002, 16.67], [5.076, 8.393, 16.316], [4.568, 4.549, 15.114], [5.208, 6.646, 16.154], [2.316, 7.434, 18.817], [0.854, 9.321, 17.463], [8.02, 0.677, 12.947], [5.804, 9.096, 15.099], [9.117, 10.4, 15.269], [8.212, 6.934, 16.961], [8.479, 3.796, 15.742], [0.339, 8.613, 20.58], [9.858, 1.733, 21.279], [9.21, 6.155, 13.365], [0.958, 8.504, 11.366], [7.335, 4.579, 18.434], [6.764, 4.033, 15.947], [0.527, 7.024, 16.27], [4.938, 0.276, 13.368], [2.344, 8.965, 18.052], [9.389, 8.656, 16.612], [0.5, 5.736, 17.258], [8.249, 5.239, 14.367], [2.36, 3.065, 19.095]]}, "structure_after_r2SCAN": {"cell_angstrom": [10.5, 10.5, 30.0], "elements": "O O Si Si Si O O O Si O O Si O O Si O Si O Si Si O O O O O Si O Si O O O O Si O Si Si O O Si O O O O Si O O O O O O Si O O Si O O O O O O Si O Si O Si Si O O O Si Si O O O O O O O Hf O O Hf O Hf O Hf Hf O Hf O Hf Hf O O Hf O O O Hf O O O O O O Hf O O Hf O O Hf O O Hf O Hf O Hf O Hf Hf Hf O Hf O Hf O O O Hf O O O O O O O O O Hf O O Hf V O O V Y O O O O O O O V O O V O O O O O V Y V O O", "tags": "11100011100110011011101000011110000000100010011110101111001111101011100022111121112122111221121122212221122111211111211112212211121212112211111211111111111111111111111111", "positions_angstrom": [[5.059, 9.664, 10.839], [9.528, 0.621, 10.578], [0.838, 6.801, 11.015], [5.177, 0.056, 6.865], [10.236, 8.836, 7.251], [8.065, 0.122, 8.564], [2.522, 5.115, 14.419], [2.183, 10.112, 10.149], [5.932, 3.704, 12.035], [1.141, 4.42, 7.645], [4.697, 5.555, 5.684], [1.572, 4.801, 13.198], [7.524, 3.642, 11.889], [2.021, 5.082, 5.28], [1.091, 3.98, 6.078], [-0.03, 5.039, 13.57], [4.547, 9.275, 12.314], [6.965, 6.523, 6.828], [9.03, 9.941, 9.663], [4.831, 4.863, 9.517], [1.187, 6.415, 9.468], [5.476, 10.496, 8.428], [8.042, 6.68, 9.241], [4.266, 1.364, 6.466], [8.49, 2.088, 6.835], [3.159, 6.142, 5.81], [2.283, 10.496, 5.494], [5.356, 0.501, 9.954], [1.749, 5.873, 11.957], [1.542, 2.178, 10.351], [5.221, 6.265, 10.331], [9.384, 10.019, 6.455], [2.674, 8.983, 6.008], [4.204, 9.258, 6.586], [2.622, 1.268, 6.478], [8.585, 3.684, 6.492], [8.774, 4.814, 7.672], [2.877, 6.382, 7.397], [2.486, 1.104, 9.608], [6.706, 0.15, 6.259], [2.934, 7.616, 5.126], [1.292, 8.655, 6.84], [1.256, 0.552, 12.395], [8.154, 0.487, 6.986], [1.854, 2.555, 5.9], [8.343, 8.802, 10.631], [3.228, 4.735, 9.321], [8.657, 2.415, 14.667], [5.269, 3.717, 10.558], [9.471, 7.399, 7.058], [5.001, 1.375, 14.119], [7.084, 4.106, 5.901], [7.391, 6.62, 11.875], [1.013, 2.127, 11.898], [6.634, 1.249, 10.566], [5.205, 7.814, 12.612], [10.009, 3.853, 5.645], [5.543, 4.683, 8.048], [2.966, 9.024, 12.43], [9.731, 6.457, 11.29], [8.39, 7.202, 10.704], [5.446, 5.138, 12.734], [1.737, 9.683, 11.632], [2.164, 1.002, 8.038], [5.719, 6.498, 11.874], [2.068, 5.464, 8.461], [10.01, 2.605, 12.09], [4.025, 1.444, 9.95], [5.456, 2.546, 13.052], [8.352, 6.4, 7.69], [6.032, 5.204, 6.574], [10.206, 9.215, 8.832], [9.011, 2.672, 23.518], [1.506, 9.533, 22.899], [1.745, 0.988, 21.365], [9.071, 7.252, 14.262], [3.914, 2.055, 15.034], [9.448, 4.147, 16.749], [2.948, 7.933, 23.348], [1.694, 4.584, 17.685], [7.258, 3.835, 21.513], [8.35, 4.658, 20.067], [9.59, 8.017, 25.163], [5.467, 2.977, 22.1], [1.536, 0.938, 24.824], [2.717, 0.896, 23.161], [5.852, 2.454, 18.172], [4.615, 4.996, 22.255], [8.279, 1.76, 11.636], [3.765, 2.715, 23.314], [8.323, 0.754, 23.314], [0.197, -0.54, 21.242], [9.834, 4.536, 21.525], [6.447, 4.089, 24.059], [5.592, 9.841, 22.296], [4.844, 0.587, 18.51], [9.402, 6.367, 23.277], [6.849, 7.08, 25.089], [5.573, 5.953, 24.138], [2.872, 7.216, 21.477], [9.516, 9.508, 23.023], [1.141, 2.889, 23.025], [1.617, 7.984, 24.978], [6.448, 1.404, 22.794], [10.029, 5.687, 19.151], [0.262, 6.259, 24.738], [1.36, 6.148, 23.039], [-0.048, 0.392, 19.473], [5.24, 6.695, 21.06], [6.978, 6.337, 19.906], [1.529, 4.364, 25.047], [0.462, 2.694, 20.923], [7.872, 2.038, 17.051], [4.231, 3.535, 17.572], [6.389, 9.759, 19.271], [4.32, 0.828, 21.5], [8.356, 4.576, 23.279], [8.086, 9.709, 18.184], [8.843, 1.114, 18.674], [2.373, 9.642, 19.485], [1.001, 6.383, 20.952], [2.66, 4.509, 23.339], [0.148, 2.721, 24.719], [5.115, 8.69, 20.538], [8.019, 7.876, 23.684], [9.532, 0.756, 25.006], [3.27, 0.95, 19.802], [4.466, 5.76, 19.395], [7.05, 1.323, 19.461], [7.016, 9.67, 23.682], [3.154, 4.227, 19.188], [9.552, 4.547, 25.059], [5.67, 8.129, 17.975], [5.033, 7.724, 22.901], [7.015, 6.349, 22.584], [2.0, 4.441, 20.971], [3.578, 6.1, 24.399], [3.944, 9.857, 23.586], [6.274, 0.978, 15.126], [7.269, 9.807, 21.066], [6.218, 5.913, 18.018], [9.464, 2.954, 19.473], [4.66, 2.915, 20.021], [0.324, 9.606, 24.612], [7.953, 0.775, 14.72], [1.862, 3.267, 12.713], [2.97, 8.484, 16.951], [4.626, 7.949, 16.587], [4.099, 4.181, 15.443], [4.796, 6.201, 16.429], [1.866, 6.887, 19.063], [0.393, 8.84, 17.759], [7.965, 0.392, 13.084], [5.249, 8.722, 15.349], [8.786, 10.114, 15.533], [7.803, 6.534, 17.152], [8.072, 3.489, 15.945], [-0.02, 8.024, 20.878], [9.645, 1.177, 21.73], [8.934, 5.839, 13.48], [0.788, 8.375, 11.404], [6.952, 4.077, 18.663], [6.401, 3.854, 16.138], [0.171, 6.538, 16.559], [4.819, 0.018, 13.291], [1.884, 8.434, 18.336], [9.03, 8.186, 16.702], [0.145, 5.26, 17.571], [8.024, 4.912, 14.509], [2.021, 2.447, 19.37]]}, "run_times": ["melt and quench of 2 cells with the learned potential PET-MAD, 64 runs (170 atoms): 2,615 to 6,395 s each on 4 vCPUs (AMD EPYC, Intel Xeon).", "r²SCAN relaxation, 128 runs (170 atoms): 99 to 728 s each on 16 vCPUs (AMD EPYC, Intel Xeon).", "HSE06 single point, 4 runs (170 atoms): 606 to 1,028 s each on 16 vCPUs (AMD EPYC, Intel Xeon)."]}